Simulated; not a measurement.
{"material": "amorphous SiO₂/largely crystalline HfO₂ with an oxide layer of 75% Sr and 25% Nb", "family": "dipole layers between amorphous silica and largely crystalline hafnia", "design": {"dopant": "Nb", "codopant": "Sr", "share": 75}, "added_cations_1e14_per_cm2": {"Nb": 1.81, "Sr": 5.44}, "method": "Learned potentials made this structure. NEP89 quenched the two films, and PET-MAD relaxed them, and then, with every mass set to 25 u, melted the middle of the stack at 5000 K, held it at 3200 K for 4.5 ps, cooled it to 1400 K in 9 ps and then to 100 K, and relaxed it. r²SCAN at 500 eV (PAW, Γ point, dipole correction) then relaxed it for up to 12 steps, towards 0.12 eV/Å. Atoms tagged 0 stayed where the potentials put them, and those tagged 2 moved as one body. The undoped stacks' and crystalline oxides' values were calculated beforehand in the DFT code, with the same PAW files. A threshold shift is the vacuum step of a blank, which is the same stack with a layer of HfO₂, less this stack's.", "check_against_measurements": "This method missed its check: for six elements, differences between mean shifts were 0.32 V off, where 0.25 was allowed and predicting no change gives 0.44. That supports a large change's direction, and not its size. The other quantities are unchecked. No measured shift was compared for Nb. Measured with Sr alone, in other stacks: the most negative of five caps of unknown dose (Kirsch et al., Applied Physics Letters, 2008), whose shifts were 0.25 to 0.6 V in size (Sivasubramani et al., VLSI Symposium 2007).", "limits": "There is no silicon channel, gate metal or fixed charge, and the layer was put at the interface by hand. The potentials have no explicit long-range electrostatics. PET-MAD's energies favour large dipoles more than r²SCAN's do, so it probably exaggerates differences between layers. The slab's free faces can set its gap. The melt's height is fixed by an assumed volume for each oxide, which the added thickness mostly repeats.", "note": "This is one small glass. Its step scatters from glass to glass by 0.6 to 1.2 V, depending on the layer, so only the mean of many is a prediction. A state's shares are as the DFT code divides it among the atoms, and another division would give other shares.", "zero_of_the_shifts": "The blank only adds HfO₂ to HfO₂, which should shift nothing, yet its vacuum step lies 0.26 ± 0.05 V from that of the stack with no layer, for an unknown cause. So the zero of these shifts is unsure by about that much, and those from the blank were mostly more negative than the measured ones.", "threshold_shift_of_all_cells_V": {"mean": -0.974, "standard_error": 0.083, "cells": 128, "mean_from_the_stack_with_no_layer": -0.709}, "r2SCAN": {"vacuum_step_hafnia_less_silica_eV": -2.174, "slab_gap_eV": 1.937, "highest_filled_state_shares": {"O": 0.93, "Si": 0.07, "Hf": 0.0, "Sr": 0.0, "Nb": 0.0}, "lowest_empty_state_shares": {"O": 0.34, "Si": 0.01, "Hf": 0.04, "Sr": 0.02, "Nb": 0.6}, "threshold_shift_V": 0.907, "largest_force_left_eV_per_angstrom": 0.12, "dopants": {"Nb": {"effective_coordination_number": 4.23, "oxygen_bond_angstrom": 1.899, "share_of_its_oxygens_on_Si": 0.2, "share_of_its_oxygens_on_Hf": 0.7}, "Sr": {"effective_coordination_number": 6.04, "oxygen_bond_angstrom": 2.539, "share_of_its_oxygens_on_Si": 0.6, "share_of_its_oxygens_on_Hf": 0.4}}, "Si_O_Si_bridges": 43, "oxygens_on_one_Si": 10, "O_O_bonds": 0}, "structure_from_the_learned_potentials": {"cell_angstrom": [10.5, 10.5, 29.0], "elements": "O O Si O O O O O O Si Si O Si Si Si O O O Si O O O Si O O O Si Si O O Si O O O Si O Si O O Si O O O O O Si O Si O Si Si O O Si Si Si O O O O O Si O O O O Si Si O O O O Hf O O Hf Hf O O Hf O O O Hf O O O O O O O O O Hf O O O Hf Hf O O Hf O Hf O O Hf O Hf O Hf O O O Hf O Hf Hf O O O O O Hf Hf O Hf Hf Hf Hf O O O O O O Hf O O O O Hf O O O Sr O O O O O Sr Sr Sr Nb O Nb O O O Sr Sr O", "tags": "0111101110000010111110111110000101101110001000100110001101101110110101012112212111112221121122221122211112222121211112222211211211111122112222221111111111111111111", "positions_angstrom": [[4.499, 5.243, 7.998], [9.993, 3.096, 12.138], [5.399, 7.42, 11.262], [6.562, 1.062, 15.053], [3.358, 10.481, 12.258], [5.368, 9.921, 7.828], [5.101, 9.555, 14.61], [0.212, 0.712, 11.182], [9.191, 9.242, 11.679], [0.792, 3.009, 8.648], [7.914, 2.068, 6.374], [8.447, 5.785, 8.507], [2.76, 0.124, 5.634], [0.438, 2.083, 5.863], [9.631, 6.553, 9.398], [2.792, 8.955, 5.22], [10.493, 5.39, 10.306], [10.451, 7.642, 8.693], [8.182, 7.975, 11.801], [6.641, 8.443, 11.408], [1.496, 8.898, 11.395], [0.823, 3.657, 5.479], [3.09, 9.373, 11.176], [5.985, 1.178, 9.856], [8.61, 6.911, 10.684], [8.168, 1.534, 11.212], [5.18, 4.487, 11.819], [3.788, 9.513, 8.021], [1.086, 4.467, 7.929], [6.609, 2.054, 5.369], [2.963, 7.455, 6.051], [3.992, 8.036, 11.802], [4.731, 3.863, 5.744], [7.841, 4.055, 14.091], [4.069, 5.727, 9.432], [4.02, 1.155, 5.215], [1.534, 4.898, 10.539], [1.843, 4.897, 12.154], [3.118, 2.704, 16.751], [8.201, 5.135, 7.05], [9.337, 1.757, 5.621], [6.716, 5.608, 6.481], [5.914, 5.966, 11.95], [8.079, 3.522, 7.078], [2.84, 0.066, 7.253], [6.01, 0.874, 8.243], [5.048, 6.985, 9.744], [5.057, 2.26, 5.901], [9.622, 5.495, 6.28], [9.752, 2.001, 11.007], [6.562, 1.651, 11.304], [3.342, 8.028, 7.528], [1.396, 0.926, 5.173], [5.08, 5.308, 6.468], [2.734, 4.84, 13.517], [5.314, 0.56, 14.083], [7.493, 1.018, 7.564], [2.486, 6.18, 14.385], [4.415, 4.474, 10.426], [1.676, 6.366, 6.068], [2.518, 5.975, 9.794], [2.848, 2.21, 15.267], [9.916, 2.605, 9.486], [4.261, 6.503, 5.67], [3.472, 9.584, 9.621], [10.305, 1.783, 17.697], [0.707, 5.04, 6.417], [0.245, 9.794, 11.975], [0.707, 1.94, 7.445], [1.766, 3.364, 9.944], [5.08, 1.998, 7.514], [4.07, 1.545, 14.472], [9.151, 4.774, 22.288], [9.184, 10.114, 20.111], [1.7, 4.961, 16.705], [3.9, 2.187, 23.393], [7.4, 2.188, 23.395], [10.249, 6.074, 14.956], [5.649, 6.136, 23.768], [2.446, 8.957, 18.304], [8.901, 3.75, 16.499], [4.272, 8.02, 18.667], [9.306, 7.509, 19.883], [9.141, 8.825, 18.282], [0.396, 8.91, 22.012], [9.152, 3.332, 23.817], [3.899, 8.909, 22.009], [2.139, 8.211, 16.426], [5.658, 0.135, 20.063], [3.904, 6.188, 21.81], [7.532, 5.089, 18.196], [1.611, 1.097, 15.414], [7.394, 8.908, 22.01], [9.144, 10.022, 22.295], [7.398, 6.19, 21.81], [9.145, 0.888, 23.767], [7.093, 2.538, 18.503], [0.374, 6.141, 19.624], [5.647, 10.026, 22.298], [7.404, 3.659, 22.001], [2.149, 3.329, 23.811], [0.374, 0.941, 19.646], [4.392, 2.85, 19.139], [5.703, 4.081, 18.221], [9.052, 5.002, 20.163], [0.4, 6.19, 21.808], [5.652, 4.776, 22.286], [5.648, 0.891, 23.774], [0.396, 7.433, 23.398], [0.546, 9.946, 18.146], [3.898, 7.434, 23.398], [2.171, 10.191, 20.166], [9.144, 8.578, 23.822], [5.694, 5.439, 20.044], [9.055, 3.587, 18.484], [3.643, 0.037, 17.958], [7.582, 6.416, 19.666], [0.398, 2.186, 23.392], [2.147, 6.134, 23.764], [3.902, 3.658, 22.0], [2.148, 0.887, 23.765], [0.396, 0.939, 21.808], [7.434, 7.712, 18.059], [7.533, 0.928, 19.654], [7.394, 7.433, 23.399], [1.965, 2.152, 19.481], [2.426, 3.776, 18.306], [2.147, 10.021, 22.293], [7.387, 2.864, 15.51], [3.797, 6.411, 19.708], [2.278, 3.473, 14.357], [9.226, 2.164, 19.955], [5.955, 3.979, 16.277], [1.948, 7.446, 19.584], [3.906, 0.939, 21.81], [2.148, 8.577, 23.82], [3.797, 1.038, 19.676], [9.517, 9.382, 16.204], [7.395, 0.939, 21.811], [0.4, 3.659, 21.998], [5.645, 8.58, 23.827], [2.152, 4.773, 22.286], [9.148, 6.136, 23.766], [5.65, 3.334, 23.813], [8.149, 7.419, 13.308], [2.715, 8.993, 14.059], [4.26, 4.426, 13.128], [6.258, 3.262, 11.677], [0.412, 4.335, 18.638], [10.47, 7.005, 17.661], [6.018, 0.803, 12.585], [10.355, 3.573, 14.425], [8.385, 4.82, 11.873], [7.954, 6.109, 15.586], [10.462, 0.545, 16.269], [9.245, 1.448, 15.228], [1.13, 6.52, 16.058], [7.792, 10.355, 18.012], [3.941, 5.204, 18.116], [0.301, 9.856, 13.58], [5.694, 9.466, 17.183], [8.331, 9.923, 14.035], [2.251, 5.012, 20.15]]}, "structure_after_r2SCAN": {"cell_angstrom": [10.5, 10.5, 29.0], "elements": "O O Si O O O O O O Si Si O Si Si Si O O O Si O O O Si O O O Si Si O O Si O O O Si O Si O O Si O O O O O Si O Si O Si Si O O Si Si Si O O O O O Si O O O O Si Si O O O O Hf O O Hf Hf O O Hf O O O Hf O O O O O O O O O Hf O O O Hf Hf O O Hf O Hf O O Hf O Hf O Hf O O O Hf O Hf Hf O O O O O Hf Hf O Hf Hf Hf Hf O O O O O O Hf O O O O Hf O O O Sr O O O O O Sr Sr Sr Nb O Nb O O O Sr Sr O", "tags": "0111101110000010111110111110000101101110001000100110001101101110110101012112212111112221121122221122211112222121211112222211211211111122112222221111111111111111111", "positions_angstrom": [[4.499, 5.243, 7.998], [10.15, 3.056, 12.054], [5.52, 7.461, 11.173], [6.756, 1.198, 15.032], [3.494, 10.565, 12.169], [5.368, 9.921, 7.828], [5.194, 9.74, 14.632], [0.303, 0.673, 11.013], [9.333, 9.235, 11.64], [0.792, 3.009, 8.648], [7.914, 2.068, 6.374], [8.447, 5.785, 8.507], [2.76, 0.124, 5.634], [0.438, 2.083, 5.863], [9.667, 6.582, 9.368], [2.792, 8.955, 5.22], [10.538, 5.378, 10.237], [10.456, 7.677, 8.667], [8.266, 8.014, 11.777], [6.764, 8.481, 11.261], [1.637, 8.899, 11.416], [0.823, 3.657, 5.479], [3.211, 9.401, 11.16], [6.02, 1.164, 9.854], [8.717, 6.873, 10.744], [8.238, 1.599, 11.178], [5.276, 4.553, 11.763], [3.788, 9.513, 8.021], [1.086, 4.467, 7.929], [6.609, 2.054, 5.369], [2.963, 7.455, 6.051], [4.144, 8.087, 11.78], [4.731, 3.863, 5.744], [8.02, 4.159, 13.835], [4.089, 5.783, 9.408], [4.02, 1.155, 5.215], [1.578, 4.91, 10.486], [1.914, 4.956, 12.101], [3.348, 2.882, 16.608], [8.201, 5.135, 7.05], [9.337, 1.757, 5.621], [6.716, 5.608, 6.481], [6.08, 5.997, 11.815], [8.079, 3.522, 7.078], [2.84, 0.066, 7.253], [6.01, 0.874, 8.243], [5.085, 7.034, 9.679], [5.057, 2.26, 5.901], [9.622, 5.495, 6.28], [9.849, 1.961, 10.947], [6.625, 1.654, 11.267], [3.342, 8.028, 7.528], [1.396, 0.926, 5.173], [5.08, 5.308, 6.468], [2.864, 4.982, 13.424], [5.495, 0.707, 14.075], [7.493, 1.018, 7.564], [2.626, 6.354, 14.237], [4.441, 4.546, 10.419], [1.676, 6.366, 6.068], [2.537, 6.009, 9.749], [3.058, 2.369, 15.136], [9.899, 2.65, 9.459], [4.261, 6.503, 5.67], [3.507, 9.599, 9.604], [10.626, 2.025, 17.486], [0.707, 5.04, 6.417], [0.372, 9.814, 11.906], [0.707, 1.94, 7.445], [1.791, 3.356, 9.926], [5.08, 1.998, 7.514], [4.314, 1.791, 14.318], [9.475, 5.049, 22.098], [9.501, 10.375, 19.942], [1.934, 5.172, 16.543], [4.224, 2.462, 23.204], [7.724, 2.463, 23.206], [10.418, 6.319, 14.844], [5.973, 6.411, 23.579], [2.746, 9.203, 18.132], [9.131, 3.947, 16.282], [4.572, 8.263, 18.493], [9.604, 7.757, 19.739], [9.441, 9.068, 18.138], [0.72, 9.185, 21.822], [9.476, 3.606, 23.628], [4.223, 9.184, 21.819], [2.371, 8.388, 16.307], [5.976, 0.384, 19.883], [4.228, 6.463, 21.62], [7.837, 5.351, 17.986], [1.901, 1.185, 15.258], [7.718, 9.183, 21.821], [9.468, 10.297, 22.105], [7.722, 6.464, 21.62], [9.469, 1.163, 23.578], [7.387, 2.802, 18.347], [0.672, 6.389, 19.444], [5.971, 10.301, 22.108], [7.728, 3.934, 21.812], [2.473, 3.604, 23.622], [0.686, 1.201, 19.439], [4.694, 3.096, 18.941], [6.006, 4.331, 18.039], [9.348, 5.245, 19.975], [0.724, 6.465, 21.619], [5.976, 5.051, 22.097], [5.972, 1.166, 23.585], [0.72, 7.708, 23.208], [0.838, 10.184, 17.969], [4.222, 7.709, 23.208], [2.485, 10.442, 19.979], [9.468, 8.852, 23.633], [6.005, 5.676, 19.863], [9.353, 3.835, 18.273], [3.95, 0.275, 17.783], [7.889, 6.659, 19.482], [0.722, 2.461, 23.202], [2.471, 6.409, 23.575], [4.226, 3.933, 21.81], [2.472, 1.162, 23.575], [0.72, 1.214, 21.619], [7.716, 7.986, 17.93], [7.847, 1.19, 19.47], [7.718, 7.708, 23.209], [2.278, 2.403, 19.323], [2.716, 4.019, 18.126], [2.471, 10.296, 22.103], [7.63, 3.034, 15.322], [4.102, 6.651, 19.51], [2.426, 3.62, 14.268], [9.542, 2.419, 19.745], [6.236, 4.197, 16.098], [2.255, 7.686, 19.4], [4.23, 1.214, 21.621], [2.472, 8.852, 23.631], [4.106, 1.29, 19.482], [9.794, 9.567, 16.057], [7.719, 1.214, 21.622], [0.724, 3.934, 21.808], [5.969, 8.855, 23.637], [2.476, 5.048, 22.097], [9.472, 6.411, 23.577], [5.974, 3.608, 23.623], [8.134, 7.654, 13.335], [2.888, 9.134, 13.999], [4.403, 4.604, 13.096], [6.262, 3.253, 11.617], [0.705, 4.565, 18.49], [10.733, 7.218, 17.539], [6.196, 0.802, 12.575], [10.525, 3.843, 14.197], [8.418, 4.587, 11.427], [8.068, 6.261, 15.37], [10.705, 0.741, 16.077], [9.469, 1.644, 15.057], [1.328, 6.725, 15.908], [8.131, 10.631, 17.836], [4.239, 5.453, 17.912], [0.44, 10.015, 13.499], [6.012, 9.695, 17.059], [8.506, 10.078, 13.94], [2.568, 5.262, 19.968]]}, "run_times": ["melt and quench of 2 cells with the learned potential PET-MAD, 64 runs (163 atoms): 3,030 to 8,620 s each on 4 vCPUs (AMD EPYC, Intel Xeon).", "r²SCAN relaxation, 128 runs (163 atoms): 146 to 1,236 s each on 16 vCPUs (AMD EPYC, Intel Xeon).", "HSE06 single point, 4 runs (163 atoms): 432 to 804 s each on 16 vCPUs (AMD EPYC)."]}